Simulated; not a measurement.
{"material": "SrTiO₃/KNbO₃ on KNbO₃(001)", "family": "junctions of perovskite oxides", "design": {"substrate": "KNbO3", "face": "001", "first": "SrTiO3", "second": "KNbO3"}, "junction": "SrTiO₃/KNbO₃ on KNbO₃(001)", "structure": "perovskite", "substrate": "KNbO₃", "face": "(001)", "method": {"program": "dft", "version": "0.2.0 for most permittivities and relaxations of superlattices", "settings": "PAW at 520 eV. Each layer is relaxed in r²SCAN as a strained bulk crystal. Its band edges are those of a dielectric-dependent hybrid, which is PBE0 with its share of exact exchange set once to the inverse of the layer's electronic permittivity in r²SCAN. r²SCAN adds the shifts from a finer k-mesh and from spin–orbit coupling. The potentials at the atoms of an r²SCAN superlattice line up the two layers, whose middles are held while the interfaces relax, and the barriers are the mean of its two interfaces'."}, "check_against_measurements": {"summary": "The barrier for holes was compared with five measured junctions (Schafranek et al., 2011; Treske et al., 2015; Baniecki et al., 2017; Kim et al., 2019; Hoffmann et al., 2026), which are too few for a verdict. Two of the five are photoemission values that their authors think 0.3 and 0.4 eV too small, and two more junctions were left out since laboratories disagree. Its mean error was 0.58 eV in a value, more than the measured values' mean size of 0.34 eV, and 0.43 eV in a change between two junctions, which beats predicting no change (0.73 eV) only through one of the five. Two barriers calculated as 1.1 eV were measured as 0.16 and 0.30 eV, and one calculated as −0.54 eV as 0.15 eV. HSE06, which hadn't been chosen beforehand, did better on the same five, with 0.37 eV in a value and 0.16 eV in a change. The barrier for electrons did worse than predicting no change, with a mean error of 1.2 eV on six junctions, whose values were derived from valence offsets and gaps, or from tunnelling fits that their authors call underestimates (Kim et al., 2017 and 2019; Cho et al., 2021). Alloys and the gaps are unchecked.", "properties": {"barrier for holes": {"bar": "missed, with too few cases, an error in a change of 0.43 eV, against a bar of 0.35 and 0.73 for predicting no change, and an error in a value of 0.58 eV, against a bar of 0.17", "least_change_taken_as_resolved": "0.75 eV"}}, "failed": {"barrier for electrons": "an error in a change of 0.83 eV, against a bar of 0.13 and 0.27 for predicting no change"}}, "warnings": "An alloy is one small ordered cell, the interfaces are undoped, and the atoms don't vibrate. Whether a layer could be grown, or would relax its strain, separate or take another structure, is untested. Each bulk layer keeps a centre of inversion, so a ferroelectric is calculated unpolarised. The superlattice's free planes can polarise. In five junctions with a titanate, barring their moves in the plane changed the r²SCAN line-up by up to 0.05 eV. Relaxed in the DFT code's r²SCAN, eleven alloys' lattice constants lay from 0.1% below to 0.8% above the interpolated ones, so an alloy's strains can be out by that much. Two B cations in equal amounts are in rock-salt order, whose gap may be far from a random alloy's. The layers share an AO plane at one interface and a BO₂ plane at the other, and the barriers are the mean of the two. Those planes leave no charge even where the cations' valences differ, so any electron gas is left out.", "definitions": "The barrier for electrons is the second layer's conduction edge less the first's, and that for holes is the first's valence edge less the second's. Of the four methods, the last is the result, and the only one that the check against measurements speaks of. The substrate only sets the lattice in the plane. Strain is positive under tension, against a lattice that in an alloy is interpolated linearly between calculated ones.", "barriers_from_the_first_layer_into_the_second_eV": {"r²SCAN": {"electrons": -0.45, "holes": 0.179}, "HSE06": {"electrons": -0.662, "holes": 0.189}, "dielectric-dependent hybrid": {"electrons": -0.599, "holes": 0.174}, "that hybrid with spin–orbit coupling": {"electrons": -0.635, "holes": 0.169}}, "calculated_alignment": "staggered (type II)", "layers": [{"material": "SrTiO₃", "is_an_ordered_model_of_an_alloy": false, "strains_along_the_cell_vectors_in_the_plane_percent": [2.32, 2.32], "principal_strains_in_the_plane_percent": [2.32, 2.32], "strain_along_the_growth_percent": -1.43, "mean_bonds_A": {"Ti–O": 1.977}, "mean_B_O_B_angles_degrees": {"in the plane": 174.3, "across the plane": 171.2}, "electronic_permittivity_r2scan": 5.7, "share_of_exact_exchange": 0.175, "orbitals_of_the_edges_r2scan": {"valence": {"O 2p": 0.998}, "conduction": {"O 2p": 0.008, "Ti 3d": 0.992}}, "gap_eV": {"r²SCAN": 2.219, "HSE06": 3.301, "dielectric-dependent hybrid": 3.359, "that hybrid with spin–orbit coupling": 3.355}, "structure_before_relaxing_A": {"symbols": ["O", "O", "O", "O", "O", "O", "O", "O", "O", "O", "O", "O", "Ti", "Ti", "Ti", "Ti", "Sr", "Sr", "Sr", "Sr"], "cell": [[5.652, 0.0, 0.0], [0.0, 5.652, 0.0], [0.0, 0.0, 7.705364]], "positions": [[1.2717, 1.5543, -0.192637], [4.0977, 1.2717, 0.192637], [1.5543, 4.3803, -0.192637], [4.3803, 4.0977, 0.192637], [0.282596, 0.0, 1.926341], [2.543404, 2.826, 1.926341], [1.2717, 1.5543, 4.045319], [4.0977, 1.2717, 3.660045], [1.5543, 4.3803, 4.045319], [4.3803, 4.0977, 3.660045], [-0.282596, 0.0, 5.779023], [3.108596, 2.826, 5.779023], [0.0, 0.0, 0.0], [2.826, 2.826, 0.0], [0.0, 0.0, 3.852682], [2.826, 2.826, 3.852682], [2.826, 0.0, 1.926341], [0.0, 2.826, 1.926341], [2.826, 0.0, 5.779023], [0.0, 2.826, 5.779023]]}, "structure_after_relaxing_A": {"symbols": ["O", "O", "O", "O", "O", "O", "O", "O", "O", "O", "O", "O", "Ti", "Ti", "Ti", "Ti", "Sr", "Sr", "Sr", "Sr"], "cell": [[5.652, 0.0, 0.0], [0.0, 5.652, 0.0], [0.0, 0.0, 7.700438]], "positions": [[1.412905, 1.413114, 7.600608], [4.238905, 1.412886, 0.09983], [1.413095, 4.239114, 7.600608], [4.239095, 4.238886, 0.09983], [0.147853, 3.4e-05, 1.925109], [2.678147, 2.826034, 1.925109], [1.412905, 1.413114, 3.950049], [4.238905, 1.412886, 3.750389], [1.413095, 4.239114, 3.950049], [4.239095, 4.238886, 3.750389], [5.504147, -3.4e-05, 5.775328], [2.973853, 2.825966, 5.775328], [0.0, 0.0, 0.0], [2.826, 2.826, 0.0], [0.0, 0.0, 3.850219], [2.826, 2.826, 3.850219], [2.821493, -5e-05, 1.925109], [0.004507, 2.82595, 1.925109], [2.830507, 5e-05, 5.775328], [-0.004507, 2.82605, 5.775328]]}}, {"material": "KNbO₃", "is_an_ordered_model_of_an_alloy": false, "strains_along_the_cell_vectors_in_the_plane_percent": [0.0, 0.0], "principal_strains_in_the_plane_percent": [0.0, 0.0], "strain_along_the_growth_percent": 0.0, "mean_bonds_A": {"Nb–O": 1.998}, "mean_B_O_B_angles_degrees": {"in the plane": 180.0, "across the plane": 180.0}, "electronic_permittivity_r2scan": 5.73, "share_of_exact_exchange": 0.174, "orbitals_of_the_edges_r2scan": {"valence": {"O 2p": 1.0}, "conduction": {"Nb 4d": 1.0}}, "gap_eV": {"r²SCAN": 1.947, "HSE06": 2.828, "dielectric-dependent hybrid": 2.934, "that hybrid with spin–orbit coupling": 2.889}, "structure_before_relaxing_A": {"symbols": ["O", "O", "O", "O", "O", "O", "O", "O", "O", "O", "O", "O", "Nb", "Nb", "Nb", "Nb", "K", "K", "K", "K"], "cell": [[5.652, 0.0, 0.0], [0.0, 5.652, 0.0], [0.0, 0.0, 7.992]], "positions": [[1.2717, 1.5543, -0.199828], [4.0977, 1.2717, 0.199828], [1.5543, 4.3803, -0.199828], [4.3803, 4.0977, 0.199828], [0.28256, 0.0, 1.998], [2.54344, 2.826, 1.998], [1.2717, 1.5543, 4.195828], [4.0977, 1.2717, 3.796172], [1.5543, 4.3803, 4.195828], [4.3803, 4.0977, 3.796172], [-0.28256, 0.0, 5.994], [3.10856, 2.826, 5.994], [0.0, 0.0, 0.0], [2.826, 2.826, 0.0], [0.0, 0.0, 3.996], [2.826, 2.826, 3.996], [2.826, 0.0, 1.998], [0.0, 2.826, 1.998], [2.826, 0.0, 5.994], [0.0, 2.826, 5.994]]}, "structure_after_relaxing_A": {"symbols": ["O", "O", "O", "O", "O", "O", "O", "O", "O", "O", "O", "O", "Nb", "Nb", "Nb", "Nb", "K", "K", "K", "K"], "cell": [[5.652, 0.0, 0.0], [0.0, 5.652, 0.0], [0.0, 0.0, 7.992261]], "positions": [[1.413109, 1.412932, 7.992041], [4.239109, 1.413068, 0.00022], [1.412891, 4.238932, 7.992041], [4.238891, 4.239068, 0.00022], [-0.000508, -0.000347, 1.998065], [2.826508, 2.825653, 1.998065], [1.413109, 1.412932, 3.99635], [4.239109, 1.413068, 3.99591], [1.412891, 4.238932, 3.99635], [4.238891, 4.239068, 3.99591], [5.652508, 0.000347, 5.994196], [2.825492, 2.826347, 5.994196], [0.0, -0.0, 0.0], [2.826, 2.826, 0.0], [0.0, -0.0, 3.99613], [2.826, 2.826, 3.99613], [2.825328, -0.000307, 1.998065], [0.000672, 2.825693, 1.998065], [2.826672, 0.000307, 5.994196], [-0.000672, 2.826307, 5.994196]]}}], "superlattice": {"thicknesses_A": {"KNbO₃": 22.0, "SrTiO₃": 25.0}, "atoms_held": [1, 3, 6, 8, 11, 14, 17, 20, 23, 26, 29, 31, 34, 36, 39, 42, 45, 48, 51, 53, 56, 59, 63, 66, 70, 73, 76, 79, 82, 85, 89, 92, 95, 98, 102, 105, 108, 111, 115, 118], "structure_before_relaxing_A": {"symbols": ["O", "O", "O", "O", "O", "O", "O", "O", "O", "O", "O", "O", "O", "O", "O", "O", "O", "O", "O", "O", "O", "O", "O", "O", "O", "O", "O", "O", "O", "O", "O", "O", "O", "Nb", "Nb", "Nb", "Nb", "Nb", "Nb", "Nb", "Nb", "Nb", "Nb", "Nb", "K", "K", "K", "K", "K", "K", "K", "K", "K", "K", "K", "O", "O", "O", "O", "O", "O", "O", "O", "O", "O", "O", "O", "O", "O", "O", "O", "O", "O", "O", "O", "O", "O", "O", "O", "O", "O", "O", "O", "O", "O", "O", "O", "O", "O", "O", "O", "O", "O", "O", "Ti", "Ti", "Ti", "Ti", "Ti", "Ti", "Ti", "Ti", "Ti", "Ti", "Ti", "Ti", "Ti", "Sr", "Sr", "Sr", "Sr", "Sr", "Sr", "Sr", "Sr", "Sr", "Sr", "Sr", "Sr", "Sr"], "cell": [[5.652, 0.0, 0.0], [0.0, 5.652, 0.0], [0.0, 0.0, 47.005141]], "positions": [[1.413109, 1.412932, 47.004921], [1.413109, 1.412932, 7.992041], [1.413109, 1.412932, 15.984302], [4.239109, 1.413068, 7.992481], [4.239109, 1.413068, 15.984742], [1.412891, 4.238932, 47.004921], [1.412891, 4.238932, 7.992041], [1.412891, 4.238932, 15.984302], [4.238891, 4.239068, 7.992481], [4.238891, 4.239068, 15.984742], [5.651492, 5.651653, 1.998065], [5.651492, 5.651653, 9.990326], [5.651492, 5.651653, 17.982587], [2.826508, 2.825653, 1.998065], [2.826508, 2.825653, 9.990326], [2.826508, 2.825653, 17.982587], [1.413109, 1.412932, 3.99635], [1.413109, 1.412932, 11.988611], [1.413109, 1.412932, 19.980872], [4.239109, 1.413068, 3.99591], [4.239109, 1.413068, 11.988171], [4.239109, 1.413068, 19.980432], [1.412891, 4.238932, 3.99635], [1.412891, 4.238932, 11.988611], [1.412891, 4.238932, 19.980872], [4.238891, 4.239068, 3.99591], [4.238891, 4.239068, 11.988171], [4.238891, 4.239068, 19.980432], [0.000508, 0.000347, 5.994196], [0.000508, 0.000347, 13.986457], [2.825492, 2.826347, 5.994196], [2.825492, 2.826347, 13.986457], [2.825492, 2.826347, 21.978718], [-0.0, -0.0, 0.0], [-0.0, -0.0, 7.992261], [-0.0, -0.0, 15.984522], [2.826, 2.826, 7.992261], [2.826, 2.826, 15.984522], [-0.0, -0.0, 3.99613], [-0.0, -0.0, 11.988391], [-0.0, -0.0, 19.980652], [2.826, 2.826, 3.99613], [2.826, 2.826, 11.988391], [2.826, 2.826, 19.980652], [2.825328, 5.651693, 1.998065], [2.825328, 5.651693, 9.990326], [2.825328, 5.651693, 17.982587], [0.000672, 2.825693, 1.998065], [0.000672, 2.825693, 9.990326], [0.000672, 2.825693, 17.982587], [2.826672, 0.000307, 5.994196], [2.826672, 0.000307, 13.986457], [5.651328, 2.826307, 5.994196], [5.651328, 2.826307, 13.986457], [5.651328, 2.826307, 21.978718], [1.412905, 1.413114, 23.803997], [1.412905, 1.413114, 31.504435], [1.412905, 1.413114, 39.204873], [4.238905, 1.412886, 24.003657], [4.238905, 1.412886, 31.704095], [4.238905, 1.412886, 39.404533], [4.238905, 1.412886, 0.09983], [1.413095, 4.239114, 23.803997], [1.413095, 4.239114, 31.504435], [1.413095, 4.239114, 39.204873], [4.239095, 4.238886, 24.003657], [4.239095, 4.238886, 31.704095], [4.239095, 4.238886, 39.404533], [4.239095, 4.238886, 0.09983], [0.147853, 3.4e-05, 25.828936], [0.147853, 3.4e-05, 33.529374], [0.147853, 3.4e-05, 41.229812], [2.678147, 2.826034, 25.828936], [2.678147, 2.826034, 33.529374], [2.678147, 2.826034, 41.229812], [1.412905, 1.413114, 27.853876], [1.412905, 1.413114, 35.554314], [1.412905, 1.413114, 43.254752], [4.238905, 1.412886, 27.654216], [4.238905, 1.412886, 35.354654], [4.238905, 1.412886, 43.055092], [1.413095, 4.239114, 27.853876], [1.413095, 4.239114, 35.554314], [1.413095, 4.239114, 43.254752], [4.239095, 4.238886, 27.654216], [4.239095, 4.238886, 35.354654], [4.239095, 4.238886, 43.055092], [5.504147, 5.651966, 21.978717], [5.504147, 5.651966, 29.679155], [5.504147, 5.651966, 37.379593], [5.504147, 5.651966, 45.080031], [2.973853, 2.825966, 29.679155], [2.973853, 2.825966, 37.379593], [2.973853, 2.825966, 45.080031], [-0.0, -0.0, 23.903827], [-0.0, -0.0, 31.604265], [-0.0, -0.0, 39.304703], [2.826, 2.826, 23.903827], [2.826, 2.826, 31.604265], [2.826, 2.826, 39.304703], [2.826, 2.826, 0.0], [-0.0, -0.0, 27.754046], [-0.0, -0.0, 35.454484], [-0.0, -0.0, 43.154922], [2.826, 2.826, 27.754046], [2.826, 2.826, 35.454484], [2.826, 2.826, 43.154922], [2.821493, 5.65195, 25.828936], [2.821493, 5.65195, 33.529374], [2.821493, 5.65195, 41.229812], [0.004507, 2.82595, 25.828936], [0.004507, 2.82595, 33.529374], [0.004507, 2.82595, 41.229812], [2.830507, 5e-05, 21.978717], [2.830507, 5e-05, 29.679155], [2.830507, 5e-05, 37.379593], [2.830507, 5e-05, 45.080031], [5.647493, 2.82605, 29.679155], [5.647493, 2.82605, 37.379593], [5.647493, 2.82605, 45.080031]]}, "structure_after_relaxing_A": {"symbols": ["O", "O", "O", "O", "O", "O", "O", "O", "O", "O", "O", "O", "O", "O", "O", "O", "O", "O", "O", "O", "O", "O", "O", "O", "O", "O", "O", "O", "O", "O", "O", "O", "O", "Nb", "Nb", "Nb", "Nb", "Nb", "Nb", "Nb", "Nb", "Nb", "Nb", "Nb", "K", "K", "K", "K", "K", "K", "K", "K", "K", "K", "K", "O", "O", "O", "O", "O", "O", "O", "O", "O", "O", "O", "O", "O", "O", "O", "O", "O", "O", "O", "O", "O", "O", "O", "O", "O", "O", "O", "O", "O", "O", "O", "O", "O", "O", "O", "O", "O", "O", "O", "Ti", "Ti", "Ti", "Ti", "Ti", "Ti", "Ti", "Ti", "Ti", "Ti", "Ti", "Ti", "Ti", "Sr", "Sr", "Sr", "Sr", "Sr", "Sr", "Sr", "Sr", "Sr", "Sr", "Sr", "Sr", "Sr"], "cell": [[5.652, 0.0, 0.0], [0.0, 5.652, 0.0], [0.0, 0.0, 47.005141]], "positions": [[1.381124, 1.410084, 46.913147], [1.413109, 1.412932, 7.992041], [1.451341, 1.41197, 15.98171], [4.239109, 1.413068, 7.992481], [4.278947, 1.414442, 15.9868], [1.380906, 4.24178, 46.913147], [1.412891, 4.238932, 7.992041], [1.451123, 4.239894, 15.98171], [4.238891, 4.239068, 7.992481], [4.278729, 4.237694, 15.9868], [5.681117, 5.651653, 2.006647], [5.651492, 5.651653, 9.990326], [5.663151, 5.651653, 17.979932], [2.820772, 2.825653, 2.006769], [2.826508, 2.825653, 9.990326], [2.820709, 2.825653, 17.97788], [1.449187, 1.409756, 4.004907], [1.413109, 1.412932, 11.988611], [1.40619, 1.396419, 20.016489], [4.282366, 1.409295, 3.995637], [4.239109, 1.413068, 11.988171], [4.191778, 1.389612, 19.981567], [1.448969, 4.242108, 4.004907], [1.412891, 4.238932, 11.988611], [1.405972, 4.255445, 20.016489], [4.282148, 4.242841, 3.995637], [4.238891, 4.239068, 11.988171], [4.19156, 4.262524, 19.981567], [0.01267, 0.000347, 5.997656], [0.000508, 0.000347, 13.986457], [2.842321, 2.826347, 6.001788], [2.825492, 2.826347, 13.986457], [2.844753, 2.826347, 21.929609], [0.083829, 0.0, 0.066308], [0.0, 0.0, 7.992261], [-0.112826, 0.0, 15.98334], [2.826, 2.826, 7.992261], [2.711576, 2.826, 15.984132], [-0.113422, 0.0, 4.033871], [0.0, 0.0, 11.988391], [0.109332, 0.0, 19.985973], [2.707127, 2.826, 3.967258], [2.826, 2.826, 11.988391], [2.937248, 2.826, 19.986612], [2.829103, 5.651693, 1.994844], [2.825328, 5.651693, 9.990326], [2.8256, 5.651693, 17.966899], [-0.003769, 2.825693, 1.992609], [0.000672, 2.825693, 9.990326], [0.001307, 2.825693, 17.981863], [2.800623, 0.000307, 6.008033], [2.826672, 0.000307, 13.986457], [5.628954, 2.826307, 6.007551], [5.651328, 2.826307, 13.986457], [5.712209, 2.826307, 22.015821], [1.414601, 1.366484, 23.876209], [1.412905, 1.413114, 31.504435], [1.449408, 1.42708, 39.212976], [4.185094, 1.414256, 23.981761], [4.238905, 1.412886, 31.704095], [4.276073, 1.395393, 39.398593], [4.203096, 1.421884, -0.017197], [1.414791, 4.285744, 23.876209], [1.413095, 4.239114, 31.504435], [1.449598, 4.225148, 39.212976], [4.185284, 4.237516, 23.981761], [4.239095, 4.238886, 31.704095], [4.276263, 4.256379, 39.398593], [4.203286, 4.229888, -0.017197], [0.106101, 3.4e-05, 25.831761], [0.147853, 3.4e-05, 33.529374], [0.168333, 3.4e-05, 41.228809], [2.715843, 2.826034, 25.832038], [2.678147, 2.826034, 33.529374], [2.756032, 2.826034, 41.229199], [1.4556, 1.426355, 27.846373], [1.412905, 1.413114, 35.554314], [1.444186, 1.425768, 43.227678], [4.281438, 1.402418, 27.672978], [4.238905, 1.412886, 35.354654], [4.273511, 1.396171, 43.07867], [1.45579, 4.225873, 27.846373], [1.413095, 4.239114, 35.554314], [1.444376, 4.22646, 43.227678], [4.281628, 4.249354, 27.672978], [4.239095, 4.238886, 35.354654], [4.273701, 4.255601, 43.07867], [5.559289, 5.651966, 21.924767], [5.537438, 5.651966, 29.684119], [5.504147, 5.651966, 37.379593], [5.558981, 5.651966, 45.069252], [2.990113, 2.825966, 29.683401], [2.973853, 2.825966, 37.379593], [2.917469, 2.825966, 45.087293], [0.162006, 0.0, 23.9163], [0.0, 0.0, 31.604265], [-0.1259, 0.0, 39.308221], [2.958836, 2.826, 23.930266], [2.826, 2.826, 31.604265], [2.703042, 2.826, 39.303544], [2.950994, 2.826, 0.050107], [-0.113172, 0.0, 27.751482], [0.0, 0.0, 35.454484], [-0.117008, 0.0, 43.126284], [2.720664, 2.826, 27.767933], [2.826, 2.826, 35.454484], [2.697817, 2.826, 43.17698], [2.833737, 5.65195, 25.841455], [2.821493, 5.65195, 33.529374], [2.736803, 5.65195, 41.227834], [0.02148, 2.82595, 25.799834], [0.004507, 2.82595, 33.529374], [-0.092914, 2.82595, 41.230183], [2.939047, 5e-05, 22.076], [2.791085, 5e-05, 29.694], [2.830507, 5e-05, 37.379593], [2.831176, 5e-05, 45.0775], [5.610758, 2.82605, 29.682861], [5.647493, 2.82605, 37.379593], [5.629794, 2.82605, 45.069098]]}}, "run_times": ["r²SCAN relaxation of a strained layer in the DFT code, 4 runs (20 atoms): 16 to 40 s each on 16 vCPUs (AMD EPYC, Intel Xeon).", "r²SCAN bands and permittivity of a strained layer in the DFT code, 2 runs (20 atoms): 78 to 81 s each on 16 vCPUs (Intel Xeon).", "r²SCAN, HSE06, dielectric-dependent hybrid and spin–orbit levels of a strained layer in the DFT code, 2 runs (20 atoms): 92 to 154 s each on 16 vCPUs (AMD EPYC).", "r²SCAN relaxation of the superlattice (120 atoms): 232 s on 16 vCPUs (AMD EPYC)."]}